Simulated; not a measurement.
{"material": "amorphous Ba₀.₈Ga₀.₂O₀.₉₄N₀.₁ on GaN", "family": "amorphous insulators on GaN and silicon carbide", "design": {"channel": "GaN", "host": "Ba", "guest": "Ga", "share": 0.2, "nitrogen": 0.1}, "what": "one cell of amorphous Ba₀.₈Ga₀.₂O₀.₉₄N₀.₁", "formula": "Ba37Ga9N5O43", "method": "Quenched from the melt with the learned potential PET-MAD, which also gave the vibrations, and relaxed with its cell in r²SCAN (our DFT code). The gap with vibrations is from one snapshot, so its difference from the gap at rest is noisy. A gap is at Γ. It passes over one filled level for every 20 anions, and up to as many empty ones that are spread over fewer than ten atoms. The optical permittivity is from r²SCAN in VASP.", "check_against_measurements": {"summary": "Barriers for holes were compared with 18 photoemission values from three groups, mostly of simple oxides on GaN. A change of insulator within one group's values was 0.63 eV off, against 1.03 eV for predicting no change, but among the metal oxides alone it was hardly better than predicting no change. Barriers for electrons failed the same check (1.6 eV off, no better than no change), and oxynitrides, the interface's own dipole and the other properties are unchecked.", "properties": {"barrier for holes": {"bar": "missed, with an error in a change of 0.63 eV, where 0.5 was allowed and predicting no change gives 1.03", "least_change_taken_as_resolved": "0.65 eV"}}, "failed": {"barrier for electrons": "an error in a change of 1.63 eV, against a bar of 0.50 and 1.60 for predicting no change"}}, "known_limit": "Against 12 measured cases on GaN and SiC, ten of this method's conduction edges were within about 0.8 eV, as often high as low. MgO's was about 3 eV too low, and that of an oxide of Al and Ti 1.5 eV too high. So a change in the barrier for electrons between insulators was no better than predicting none.", "caveats": ["By our own rule, a cell is partly crystallised if its cations' strongest Bragg peak is over half a perfect crystal's. Glassy ones have 0.15 to 0.4 of it, and some lie between.", "The hybrid's gaps of these glasses can miss those of real films by about 2 eV either way. Silica's is 9.9 eV against a measured 8.9 (Afanas'ev and Stesmans, 2000), and MgO's barriers on GaN are 2.3 eV for holes and 0.1 for electrons, against a measured 1.2 and 2.8 (Supardan and colleagues, 2019)."], "quench_ps": 13.8, "partly_crystallised": false, "gap_ev": {"r2scan": 1.817, "hse06": 2.55, "dielectric_dependent_pbe0": 3.384, "dielectric_dependent_pbe0_with_vibrations": 3.265}, "cations": {"Ba": {"anions_around": 5.108, "median_bond_angstrom": 2.687}, "Ga": {"anions_around": 3.889, "median_bond_angstrom": 1.876}}, "largest_force_left_ev_angstrom": 0.081, "structure_from_learned_potential": {"lattice_angstrom": [[12.748, 0.0, 0.0], [0.0, 12.748, 0.0], [0.0, 0.0, 12.748]], "sites_fractional": [["O", 0.0876, 0.3477, 0.2563], ["Ga", 0.9609, 0.3956, 0.5802], ["Ba", 0.9356, 0.869, 0.7119], ["Ba", 0.1677, 0.6082, 0.591], ["O", 0.0893, 0.6126, 0.0039], ["Ba", 0.152, 0.848, 0.4794], ["Ba", 0.7393, 0.3493, 0.0524], ["Ba", 0.7256, 0.1223, 0.8247], ["Ga", 0.1608, 0.2322, 0.303], ["Ga", 0.1071, 0.7562, 0.9958], ["O", 0.6375, 0.5421, 0.0075], ["O", 0.6661, 0.7657, 0.0634], ["Ba", 0.8242, 0.8803, 0.9768], ["Ba", 0.6002, 0.0454, 0.5239], ["Ba", 0.2014, 0.456, 0.3866], ["O", 0.4591, 0.6455, 0.1064], ["O", 0.5214, 0.4609, 0.6796], ["O", 0.29, 0.4339, 0.6133], ["N", 0.2369, 0.9541, 0.695], ["Ba", 0.6444, 0.8209, 0.2498], ["Ba", 0.1358, 0.9825, 0.8607], ["O", 0.5897, 0.9934, 0.8825], ["O", 0.8746, 0.4775, 0.6776], ["Ba", 0.3247, 0.7702, 0.8003], ["O", 0.5121, 0.3162, 0.0994], ["Ga", 0.3525, 0.9573, 0.6035], ["O", 0.298, 0.0358, 0.9773], ["Ba", 0.4596, 0.898, 0.0146], ["O", 0.7666, 0.1781, 0.1878], ["O", 0.35, 0.899, 0.4671], ["Ba", 0.365, 0.738, 0.2592], ["O", 0.9246, 0.2818, 0.0179], ["O", 0.4293, 0.9319, 0.2065], ["O", 0.2552, 0.665, 0.4218], ["O", 0.8737, 0.5057, 0.9378], ["Ba", 0.6926, 0.3647, 0.6294], ["Ba", 0.8903, 0.6071, 0.4625], ["O", 0.5343, 0.6755, 0.3324], ["O", 0.9029, 0.0976, 0.3568], ["O", 0.6895, 0.1732, 0.6394], ["O", 0.9881, 0.7483, 0.5549], ["Ba", 0.9844, 0.6175, 0.8216], ["Ba", 0.8292, 0.6222, 0.1026], ["N", 0.129, 0.106, 0.2383], ["O", 0.0212, 0.2836, 0.6589], ["Ba", 0.1758, 0.1612, 0.5817], ["Ba", 0.8623, 0.8869, 0.4383], ["Ba", 0.2919, 0.5698, 0.0092], ["O", 0.2066, 0.3788, 0.9957], ["O", 0.8482, 0.9578, 0.1743], ["Ba", 0.322, 0.2349, 0.05], ["Ba", 0.5679, 0.1545, 0.2068], ["Ba", 0.423, 0.2915, 0.5234], ["O", 0.0386, 0.9, 0.3106], ["Ba", 0.8885, 0.3255, 0.3127], ["O", 0.705, 0.3318, 0.8382], ["Ba", 0.909, 0.3327, 0.8298], ["Ba", 0.2184, 0.3564, 0.7986], ["O", 0.5172, 0.1842, 0.3856], ["O", 0.8649, 0.7508, 0.2718], ["Ba", 0.3592, 0.064, 0.3603], ["Ga", 0.7956, 0.0598, 0.2647], ["Ba", 0.2119, 0.9416, 0.138], ["Ba", 0.4179, 0.0794, 0.7992], ["Ga", 0.5669, 0.6703, 0.0106], ["Ba", 0.0413, 0.4297, 0.0777], ["Ba", 0.8818, 0.14, 0.5664], ["Ba", 0.5105, 0.3927, 0.8909], ["N", 0.254, 0.2507, 0.4101], ["N", 0.0169, 0.8476, 0.0702], ["O", 0.3714, 0.2563, 0.8552], ["Ga", 0.9517, 0.8478, 0.2023], ["Ba", 0.5705, 0.5065, 0.2126], ["O", 0.517, 0.7271, 0.887], ["O", 0.0612, 0.0355, 0.4864], ["Ba", 0.7205, 0.5648, 0.8228], ["O", 0.3582, 0.6502, 0.6536], ["N", 0.0345, 0.4835, 0.4882], ["O", 0.7783, 0.4707, 0.2148], ["O", 0.851, 0.3253, 0.5049], ["Ba", 0.9616, 0.1094, 0.0726], ["Ga", 0.0422, 0.0456, 0.3417], ["O", 0.2536, 0.7804, 0.018], ["O", 0.3894, 0.1026, 0.5836], ["O", 0.0971, 0.7856, 0.8489], ["Ba", 0.4565, 0.7288, 0.5124], ["O", 0.339, 0.5134, 0.8294], ["O", 0.778, 0.9382, 0.6117], ["Ba", 0.6331, 0.844, 0.7599], ["Ga", 0.3876, 0.5136, 0.6903], ["O", 0.8243, 0.7419, 0.8214], ["O", 0.6948, 0.9951, 0.3444], ["O", 0.9113, 0.0331, 0.8697], ["O", 0.4752, 0.893, 0.6569]]}, "structure_after_r2scan": {"lattice_angstrom": [[12.079, -0.02, 0.252], [-0.02, 13.054, -0.162], [0.252, -0.162, 13.113]], "sites_fractional": [["O", 0.104, 0.3638, 0.2697], ["Ga", 0.9608, 0.3825, 0.6018], ["Ba", 0.9514, 0.8677, 0.6948], ["Ba", 0.1816, 0.6382, 0.6085], ["O", 0.0542, 0.6297, 0.0391], ["Ba", 0.1511, 0.8438, 0.4549], ["Ba", 0.7411, 0.3472, 0.0596], ["Ba", 0.7505, 0.0994, 0.7958], ["Ga", 0.168, 0.2469, 0.3184], ["Ga", 0.1061, 0.7623, 0.0245], ["O", 0.6275, 0.5311, 0.0142], ["O", 0.6488, 0.7561, 0.069], ["Ba", 0.8069, 0.8743, 0.9634], ["Ba", 0.5786, 0.0237, 0.5201], ["Ba", 0.2122, 0.4641, 0.4184], ["O", 0.4366, 0.6114, 0.1216], ["O", 0.5261, 0.4456, 0.7334], ["O", 0.3776, 0.5003, 0.5568], ["N", 0.1907, 0.9127, 0.6638], ["Ba", 0.6399, 0.8425, 0.2459], ["Ba", 0.1326, 0.9568, 0.8638], ["O", 0.6249, 0.9665, 0.8757], ["O", 0.8571, 0.4635, 0.6978], ["Ba", 0.3508, 0.7683, 0.7859], ["O", 0.465, 0.2729, 0.0759], ["Ga", 0.3312, 0.9465, 0.6079], ["O", 0.306, 0.0254, 0.9535], ["Ba", 0.4781, 0.8975, 0.0045], ["O", 0.7422, 0.1861, 0.1929], ["O", 0.3627, 0.8942, 0.4723], ["Ba", 0.3509, 0.7389, 0.2456], ["O", 0.9377, 0.2853, 0.0359], ["O", 0.4367, 0.9463, 0.197], ["O", 0.2539, 0.6698, 0.42], ["O", 0.8748, 0.4997, 0.9453], ["Ba", 0.6875, 0.3475, 0.6541], ["Ba", 0.8815, 0.5836, 0.5358], ["O", 0.5507, 0.6833, 0.3238], ["O", 0.9109, 0.1292, 0.3245], ["O", 0.658, 0.1613, 0.6282], ["O", 0.987, 0.7443, 0.5467], ["Ba", 0.0009, 0.6119, 0.844], ["Ba", 0.8301, 0.6254, 0.1089], ["N", 0.154, 0.1233, 0.244], ["O", 0.985, 0.2568, 0.6609], ["Ba", 0.1508, 0.1389, 0.593], ["Ba", 0.8683, 0.8731, 0.428], ["Ba", 0.2888, 0.5957, 0.9791], ["O", 0.192, 0.4124, 0.9422], ["O", 0.8258, 0.9757, 0.1614], ["Ba", 0.2798, 0.2328, 0.0139], ["Ba", 0.5367, 0.1479, 0.197], ["Ba", 0.4261, 0.2762, 0.5264], ["O", 0.0359, 0.9198, 0.2861], ["Ba", 0.8846, 0.3319, 0.3042], ["O", 0.7106, 0.2948, 0.8518], ["Ba", 0.9213, 0.3321, 0.8465], ["Ba", 0.2409, 0.3858, 0.759], ["O", 0.5019, 0.166, 0.3882], ["O", 0.8525, 0.7773, 0.2477], ["Ba", 0.3382, 0.0583, 0.3713], ["Ga", 0.7869, 0.074, 0.2631], ["Ba", 0.2233, 0.9619, 0.132], ["Ba", 0.4423, 0.0849, 0.7898], ["Ga", 0.5498, 0.6535, 0.0294], ["Ba", 0.0512, 0.4381, 0.0853], ["Ba", 0.8535, 0.1436, 0.5252], ["Ba", 0.5154, 0.3658, 0.9103], ["N", 0.2408, 0.2546, 0.4394], ["N", 0.0151, 0.8763, 0.0544], ["O", 0.3566, 0.254, 0.833], ["Ga", 0.9409, 0.8727, 0.1824], ["Ba", 0.5691, 0.5158, 0.2335], ["O", 0.4811, 0.7093, 0.9203], ["O", 0.0417, 0.0325, 0.4692], ["Ba", 0.7121, 0.5641, 0.831], ["O", 0.5218, 0.6651, 0.6684], ["N", 0.0631, 0.488, 0.5739], ["O", 0.7785, 0.47, 0.2124], ["O", 0.8562, 0.3503, 0.5001], ["Ba", 0.9555, 0.1055, 0.0659], ["Ga", 0.0456, 0.0587, 0.329], ["O", 0.2455, 0.7705, 0.0844], ["O", 0.3634, 0.0914, 0.5942], ["O", 0.1486, 0.7582, 0.8808], ["Ba", 0.4493, 0.7062, 0.4906], ["O", 0.3104, 0.5728, 0.7624], ["O", 0.7806, 0.9339, 0.609], ["Ba", 0.6409, 0.824, 0.727], ["Ga", 0.4415, 0.5437, 0.6785], ["O", 0.833, 0.736, 0.8115], ["O", 0.7166, 0.0012, 0.3643], ["O", 0.9251, 0.0264, 0.8732], ["O", 0.4593, 0.9085, 0.6771]]}, "run_times": ["r²SCAN and HSE06 on the channel's crystal in our DFT code (4 atoms): 11 s on 16 vCPUs (Intel Xeon).", "melt, quench and vibrations of the glass with PET-MAD, 6 runs (94 atoms): 1,491 to 1,587 s each on 4 vCPUs (AMD EPYC).", "r²SCAN relaxation of the glass in our DFT code, 6 runs (94 atoms): 520 to 1,796 s each on 16 vCPUs (Intel Xeon).", "levels of the glass in our DFT code, once with HSE06 and twice with dielectric-dependent PBE0, 6 runs (94 atoms): 467 to 1,024 s each on 16 vCPUs (Intel Xeon).", "melt and quench of the insulator on the channel with PET-MAD, 10 runs (279 atoms): 1,091 to 1,569 s each on 16 vCPUs (AMD EPYC).", "r²SCAN relaxation of the stack in our DFT code, 10 runs (369 atoms): 704 to 2,047 s each on 16 vCPUs (AMD EPYC, Intel Xeon)."]}